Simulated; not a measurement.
{"formula": "Na2Ge2Se5", "space_group": "Pna2_1", "property": "Bader charges", "method": {"name": "r²SCAN+rVV10, with Bader's analysis of the density", "program": "our DFT code", "known_error": "In our tests on over 100 crystals, our DFT code's and VASP's mean charges of an element differed by 0.01 e in the median, and by about 0.3 e at most, in perchlorates, where our DFT code's match a calculation with all the electrons."}, "notes": ["Sites are numbered by element in the order of the structure's list, and are given only where an element's atoms differ by 0.05 e or more.", "A Bader charge is not an oxidation state: in a salt it's usually smaller, and in an alloy it also counts how the atoms share the space.", "Our own script averages the atoms' charges, and gives any maximum of the density on a bond between two like atoms of a non-metal or metalloid to those atoms.", "The remaining notes are on the crystal's structure and ground state.", "The gap in r²SCAN+rVV10 is typically 20 to 30% too narrow, by our tests."], "values": {"mean_charges_e": {"Na": 0.86, "Ge": 1.01, "Se": -0.75}, "charges_of_unlike_sites_e": {"Se1": -0.92, "Se2": -0.93, "Se3": -0.6, "Se4": -0.61, "Se5": -0.68}, "mean_basin_volumes_Å3": {"Na": 10.3, "Ge": 15.6, "Se": 37.0}}, "structure": {"cell": {"a": 13.852, "b": 6.146, "c": 11.132}, "sites": [["Na", "4a", 0.0351, -0.0008, 0], ["Na", "4a", 0.0645, 0.4969, 0.2505], ["Ge", "4a", 0.1548, 0.5434, 0.5492], ["Ge", "4a", 0.2075, 0.037, 0.3573], ["Se", "4a", -0.0046, 0.4993, 0.501], ["Se", "4a", 0.0614, 0.9996, 0.2645], ["Se", "4a", 0.1601, 0.3937, 0.7464], ["Se", "4a", 0.2132, 0.9076, 0.5607], ["Se", "4a", 0.2396, 0.9038, 0.8965]], "relaxed_in": "r²SCAN+rVV10", "starting_structure": "a measured one from the Crystallography Open Database"}, "ground_state": {"method": "r²SCAN+rVV10", "program": "our DFT code", "energy_above_hull_meV_per_atom": 0, "magnetic_order": "none"}, "run_times": {"this_property": ["Our DFT code, r²SCAN+rVV10 single point with Bader charges (36 atoms, 54 k-points): 81 s on 16 vCPUs (Intel Xeon)."]}}